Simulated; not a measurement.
{"formula": "YAg5Al7", "space_group": "Imm2", "property": "relaxed structure and formation energy", "method": {"name": "r²SCAN", "program": "dft", "known_error": "On alloys and other crystals with few anions or none in our tests, it missed measured formation enthalpies by 0.05 eV per atom and volumes by 1.5% on average. Its competing phases and elements may have used any of our builds. Put on one zero, their energies agreed within 0.13 meV per atom in nine of ten, but about one magnetic run in fifty ended in another state."}, "notes": ["A learned potential took the relaxation's first steps, and DFT finished it. No distortion of lower symmetry was looked for, except any that an order of spins or orbitals brings, so the crystal may be unstable against one.", "The hull is built from a list of measured and predicted phases of these elements, in the same method. Most of those were relaxed by a learned potential and then loosely by DFT, which in a few left the potential's cell as it was.", "In our tests the cohesive energies of 22 transition metals missed by 0.4 eV per atom on average, and a compound carries its elements' errors in proportion.", "The states at the Fermi level are averaged over about 0.1 eV.", "A label such as Ag1 counts that element's sites, in the structure's order.", "The formation energy is relative to hcp Y (ferromagnetic in r²SCAN, unlike the real metal; the moments lower that metal by about 40 meV per Y atom), fcc Ag and fcc Al.", "Our list of phases has no other structure of this formula, so none was compared."], "structure": {"cell": {"a": 5.48, "b": 9.196, "c": 9.005}, "sites": [["Y", "2a", 0, 0, 0], ["Ag", "2b", 0, 0.5, 0.2854], ["Ag", "8e", 0.2488, 0.2586, 0.7444], ["Al", "2a", 0, 0, 0.3544], ["Al", "2a", 0, 0, 0.6482], ["Al", "2b", 0, 0.5, 0.7201], ["Al", "4d", 0, 0.2863, 0.4928], ["Al", "4d", 0, 0.3533, 0.0024]], "relaxed_in": "r²SCAN", "before_relaxation": {"source": "a calculated one from the Alexandria database", "space_group": "Imm2", "cell": {"a": 5.537, "b": 9.315, "c": 9.045}, "sites": [["Y", "2a", 0, 0, 0], ["Ag", "2b", 0, 0.5, 0.2805], ["Ag", "8e", 0.249, 0.2597, 0.7435], ["Al", "2a", 0, 0, 0.355], ["Al", "2a", 0, 0, 0.649], ["Al", "2b", 0, 0.5, 0.7189], ["Al", "4d", 0, 0.2922, 0.4915], ["Al", "4d", 0, 0.3519, 0.0014]]}}, "values": {"formation_energy_eV_per_atom": -0.185, "energy_above_hull_meV_per_atom": 7, "cohesive_energy_eV_per_atom": 3.54, "band_gap_eV": 0.0, "states_at_fermi_level_per_eV_per_atom": 0.24, "unenhanced_sommerfeld_coefficient_mJ_per_K2_per_mol_of_atoms": 0.57, "density_g_per_cm3": 5.98, "volume_Å3_per_atom": 17.45, "magnetic_order": "none", "dimensions_of_bonding": 3, "is_polar": true, "nearest_neighbours_Å": {"Ag–Al": 2.61, "Al–Al": 2.65, "Y–Al": 3.17}, "neighbours": {"Y": "10 Al at 3.17 to 3.38 Å and 10 Ag (2 at 3.35, 4 at 3.42 and 4 at 3.58 Å)", "Ag1": "6 Al (2 at 2.71, 2 at 2.88 and 2 at 3.01 Å), 4 Ag at 2.77 Å and 2 Y at 3.35 Å [distorted icosahedron]", "Ag2": "7 Al at 2.61 to 2.87 Å, 3 Ag (1 at 2.73, 1 at 2.75 and 1 at 2.77 Å) and 2 Y at 3.42 and 3.58 Å [icosahedron]", "Al1": "5 Al (1 at 2.65, 2 at 2.91 and 2 at 2.99 Å), 4 Ag at 2.79 Å and 1 Y at 3.19 Å", "Al2": "3 Al (1 at 2.65 and 2 at 2.98 Å), 6 Ag (4 at 2.87 and 2 at 3.01 Å) and 1 Y at 3.17 Å", "Al3": "4 Ag at 2.61 Å, 6 Al (2 at 2.84, 2 at 2.88 and 2 at 2.99 Å) and 2 Y at 3.38 Å [distorted icosahedron]", "Al4": "5 Ag (4 at 2.66 and 1 at 2.71 Å), 5 Al at 2.84 to 3.03 Å and 2 Y at 3.37 Å [distorted icosahedron]", "Al5": "4 Al (1 at 2.70, 1 at 2.88 and 2 at 3.03 Å), 5 Ag (2 at 2.78, 2 at 2.83 and 1 at 2.88 Å) and 1 Y at 3.25 Å"}, "lowest_mixture_of_other_formulas": [{"formula": "YAg7Al5", "space_group": "Imm2", "share_of_atoms": 0.684, "formation_energy_eV_per_atom": -0.209, "structure_is_from": "OQMD"}, {"formula": "Al", "share_of_atoms": 0.219}, {"formula": "Y3Ag2Al7", "space_group": "R-3m", "share_of_atoms": 0.097, "formation_energy_eV_per_atom": -0.5, "structure_is_by_analogy": true}], "energy_above_that_mixture_meV_per_atom": 7}, "notes_on_the_results": {"notes": ["The relaxed crystal is itself among the listed phases, one built by analogy with a form of YCu₅Al₇.", "No lower state came from starting with parallel spins."]}, "run_times": {"relaxation_and_ground_state": ["The learned potential PET-MAD, first guess at the structure, which DFT may not use (13 atoms): 17 s on 4 vCPUs (AMD EPYC).", "r²SCAN single point, 4 runs (13 atoms): from 15 s (160 k-points, light settings) to 33 s (160 k-points, spin-polarised, light settings) on 4 vCPUs (AMD EPYC), summing to 92 s.", "r²SCAN single point (13 atoms, 384 k-points): 12 s on 16 vCPUs (AMD EPYC).", "r²SCAN relaxation, 2 runs (13 atoms): 12 s (160 k-points, 5 steps) and 21 s (384 k-points, 4 steps) on 16 vCPUs (AMD EPYC).", "r²SCAN single point with band energies (13 atoms, 180 k-points, bands at 182 k-points): 23 s on 16 vCPUs (AMD EPYC).", "Together these used 25 vCPU-minutes."]}}